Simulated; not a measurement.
{"formula": "CeRu2Si2", "space_group": "I4/mmm", "property": "the elastic constants, and the bulk, shear and Young's moduli", "method": {"name": "small strains, starting from the crystal as relaxed in BEEF-vdW", "program": "VASP 6.6.1", "run_in": "BEEF-vdW", "as_run": ["VASP strained the relaxed crystal, in BEEF-vdW."], "in_general": "The cell is strained slightly along each independent direction, its atoms are relaxed, and the elastic constants are read from the stresses, in the ground state's own method and magnetic order. The moduli are Hill's means for a dense polycrystal at 0 K. They say how a perfect crystal gives at first, and nothing of when it yields or breaks. Our DFT code, VASP or ABINIT gives the forces and stresses, and our own scripts fit the constants to them. Outside our DFT code they also relax the atoms, and they correct VASP's stress for its cutoff."}, "notes": ["VASP strained the relaxed crystal, in BEEF-vdW."], "structure": {"cell": {"a": 4.211, "c": 9.712}, "sites": [["Ce", "2a", 0, 0, 0], ["Ru", "4d", 0, 0.5, 0.25], ["Si", "4e", 0, 0, 0.3682]], "relaxed_in": "BEEF-vdW", "starting_structure": "a measured one from the Crystallography Open Database"}, "values": {"bulk_modulus_in_GPa": 141, "shear_modulus_in_GPa": 76, "Young's_modulus_in_GPa": 194}, "notes_on_the_results": {"notes": ["Elastic constants in GPa (atoms relaxed under strains of about 2%, x along a and y in the plane of a and b): C₁₁ = 243, C₁₂ = 130, C₁₃ = 82.1, C₃₃ = 212, C₄₄ = 72.0, C₆₆ = 114.", "A polycrystal, by Hill's mean: bulk modulus 141 GPa, shear modulus 76.4 GPa, Young's modulus 194 GPa, Poisson's ratio 0.27."]}, "run_times": {"this_calculation": ["The learned potential PET-OMat, finite-difference Hessian to precondition DFT's relaxation, 4 runs (5 atoms): 10 to 11 s each on 4 vCPUs (AMD EPYC), summing to 41 s.", "VASP, BEEF-vdW relaxation in a fixed cell for the elastic constants, 4 runs (5 atoms, 16×16×16 k-mesh): from 12 min (2 steps) to 33 min (3 steps) on 16 vCPUs, summing to 83 min.", "Together these used 22 vCPU-hours."]}}